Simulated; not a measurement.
{"formula": "Cr2Rh2N", "space_group": "R-3m", "property": "plasma frequency and Fermi velocity", "method": {"name": "r²SCAN", "program": "The DFT code and BoltzTraP2 26.3.1", "known_error": "In our tests on 28 metals, its plasma frequencies missed the measured ones by 13% in the median and were mostly too high, most of all in the magnets Fe and FeSn, at 1.7 and 2.6 times the measured."}, "notes": ["BoltzTraP2 interpolated the bands from 15675 irreducible k-points. The sums over the Fermi surface are at 300 K, without spin–orbit coupling, averaged over magnetic domains. The plasma frequency is Drude's, unscreened. All electrons are taken to have one mean free path λ, which isn't calculated. Correlations that make electrons heavier are left out.", "These are the figures of the magnetic order that is given, and can change much with that order.", "The remaining notes are on the crystal's structure and ground state.", "A non-collinear magnetic order, of which none was calculated, may be lower.", "r²SCAN can give a metal moments that are too large, or that the real one lacks, and can choose the wrong order."], "caution": "The crystal's structure or ground state is in some doubt; see the notes after the results.", "values": {"plasma_frequency_eV": 3.44, "rms_fermi_velocity_1e5_m_per_s": 2.77, "resistivity_times_mean_free_path_1e-16_ohm_m2": 13.4, "lowest_plasma_frequency_eV": 2.06, "highest_plasma_frequency_eV": 3.95, "resistivity_times_mean_free_path_along_best_axis_1e-16_ohm_m2": 11.0, "resistivity_times_mean_free_path_along_worst_axis_1e-16_ohm_m2": 23.8}, "structure": {"cell": {"a": 2.736, "c": 26.636}, "sites": [["Cr", "6c", 0, 0, 0.3795], ["Rh", "6c", 0, 0, 0.1233], ["N", "3a", 0, 0, 0]], "relaxed_in": "r²SCAN", "starting_structure": "a calculated one, made by putting other elements into a structure from the Materials Project or the Crystallography Open Database and relaxing it with the learned potential PET-OMat"}, "ground_state": {"method": "r²SCAN", "program": "dft", "energy_above_hull_meV_per_atom": 134, "magnetic_order": "antiferromagnetic"}, "notes_on_the_results": {"notes": ["The plasma frequency is 3.95 eV in the ab plane and 2.06 along c, with a root mean square of 3.44. On their own k-mesh, these sums have 0.68 states per eV and atom at the Fermi level.", "The resistivity times λ is 11.0 × 10⁻¹⁶ Ω m² in the ab plane and 23.8 along c, with a harmonic mean of 13.4.", "The remaining notes are on the crystal's structure and ground state.", "In its magnetic order, a distortion strains the crystal by up to 0.6% and shifts atoms by up to 0.05 Å, which is averaged out in the structure that is given."]}, "run_times": {"this_property": ["r²SCAN single point with band energies, 74 runs (20 atoms, 600 k-points, spin-polarised): from 51 s (bands at 102 k-points) to 2.1 min (bands at 357 k-points) on 16 vCPUs (AMD EPYC), summing to 1.8 h.", "BoltzTraP2, band interpolation and Boltzmann transport, 4 runs (20 atoms): from 5 s (26 bands, 260 irreducible k-points) to 20 s (26 bands, 1,886 irreducible k-points) on 4 vCPUs, summing to 38 s.", "BoltzTraP2, band interpolation and Boltzmann transport, 2 runs (20 atoms, 26 bands): 74 s (5,274 irreducible k-points) and 16 min (15,675 irreducible k-points) on 32 vCPUs (Intel Xeon).", "Together these used 38 vCPU-hours."]}}